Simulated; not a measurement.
{"formula": "Mg4Sb2O9", "space_group": "P-3c1", "property": "lattice thermal conductivity", "of": {"temperature_K": 600}, "method": {"name": "the phonons' Boltzmann equation with three-phonon, four-phonon and isotope scattering, and wave-like tunnelling between branches, on forces from r²SCAN", "program": "The DFT code, phono3py 4.13 and FourPhonon 1.3, with our own scripts for the force constants", "known_error": "In our test of r²SCAN near 300 K on 44 crystals that are bonded in three dimensions, it lay typically 13% above single crystals' measured values and 50% above polycrystals', and one in ten was off by a factor of 2."}, "notes": ["The crystal is taken as perfectly ordered, and any mixing of its elements on one kind of site, as in a solid solution, would usually lower the conductivity, and greatly if their masses differ widely.", "The conductivity is a mean over directions, for the perfect lattice as it is at 0 K, whether or not that survives to this temperature.", "The force constants were fitted to the forces in 48 randomly displaced supercells, with Born charges found by perturbation theory with r²SCAN.", "The strongest bonds set the cubic forces' share, which says little of a loosely held atom.", "The carriers' medians are weighted by the heat that each mode carries, and that of the free path needn't be the product of the other two. These medians follow whichever modes still carry the heat, so more scattering can raise them.", "Branches are counted from the lowest at each wavevector.", "The phonons' mesh has 147 wavevectors, and a listed mode's share of the heat is that of all its equivalent wavevectors together. The modes nearest Γ also stand for the longer waves that the mesh misses, so their shares, and those of the lowest frequencies, depend on the mesh.", "Tunnelling between branches is in the conductivity, and is left out of the shares of the heat and of the medians.", "An element's sites are numbered in the order in which the structure lists them.", "Wavevectors q are in the reciprocal axes of the conventional cell.", "The values leave out spin–orbit coupling.", "The remaining notes are on the crystal's structure and ground state.", "The gap in r²SCAN is typically 20 to 30% too narrow, by our tests."], "values": {"conductivity_W_per_m_K": 5.1, "conductivity_by_axis_W_per_m_K": {"a": 5.1, "b": 5.1, "c": 5.2}, "isotopically_pure_conductivity_W_per_m_K": 5.2, "conductivity_in_100_nm_grains_W_per_m_K": 3.8, "conductivity_by_axis_within_one_100_nm_grain_W_per_m_K": {"a": 3.9, "b": 3.9, "c": 3.6}, "frequency_below_which_heat_is_carried_in_100_nm_grains_cm-1": {"50%": 89, "90%": 248}, "percent_of_heat_by_the_lowest_three_branches_in_100_nm_grains": 56, "lattice_thermal_diffusivity_mm2_per_s": 1.5, "isochoric_heat_capacity_MJ_per_m3_K": 3.52, "heat_carriers": {"median_free_path_nm": 29, "median_speed_km_per_s": 4.1, "median_lifetime_ps": 6.5, "percent_of_heat_capacity_that_carries_half_the_heat": 0.46}, "frequency_below_which_heat_is_carried_cm-1": {"50%": 79, "90%": 152}, "percent_of_heat_by_frequency_cm-1": {"0 to 50": 13, "50 to 100": 56, "100 to 150": 20, "150 to 200": 1, "200 to 250": 2, "250 to 300": 2, "over 300": 5}, "percent_of_heat_by_branch": {"1": 16, "2": 28, "3": 21, "4": 8, "5": 8, "6": 4, "7 to 90": 15}, "modes_that_carry_the_most_heat": [{"branch": 3, "at": "q = (1/7, 0, 0)", "equivalent_wavevectors": 6, "frequency_cm-1": 79, "speed_km_per_s": 7.0, "lifetime_ps": 7.5, "percent_of_heat": 8.6}, {"branch": 3, "at": "q = (0, 0, 1/3)", "equivalent_wavevectors": 2, "frequency_cm-1": 59, "speed_km_per_s": 7.2, "lifetime_ps": 24, "percent_of_heat": 7.6}, {"branch": 2, "at": "q = (0, 1/7, 1/3)", "equivalent_wavevectors": 6, "frequency_cm-1": 59, "speed_km_per_s": 4.2, "lifetime_ps": 21, "percent_of_heat": 6.9}, {"branch": 2, "at": "q = (1/7, 0, 0)", "equivalent_wavevectors": 6, "frequency_cm-1": 45, "speed_km_per_s": 4.2, "lifetime_ps": 16, "percent_of_heat": 6.6}, {"branch": 2, "at": "q = (1/7, 0, 1/3)", "equivalent_wavevectors": 6, "frequency_cm-1": 58, "speed_km_per_s": 4.2, "lifetime_ps": 15, "percent_of_heat": 5.0}, {"branch": 1, "at": "q = (0, 1/7, 1/3)", "equivalent_wavevectors": 6, "frequency_cm-1": 58, "speed_km_per_s": 4.2, "lifetime_ps": 11, "percent_of_heat": 3.8}, {"branch": 5, "at": "q = (1/7, 0, 1/3)", "equivalent_wavevectors": 6, "frequency_cm-1": 96, "speed_km_per_s": 6.5, "lifetime_ps": 4.8, "percent_of_heat": 3.7}, {"branch": 1, "at": "q = (1/7, 0, 0)", "equivalent_wavevectors": 6, "frequency_cm-1": 44, "speed_km_per_s": 4.0, "lifetime_ps": 9.3, "percent_of_heat": 3.5}], "heat_capacity_weighted_anharmonic_linewidth_percent_of_frequency": 2.7, "cubic_forces_at_classical_thermal_displacements_percent_of_harmonic": 20, "four_phonon_percent_of_heat_carrying_phonons_scattering": 5, "tunnelling_percent_of_conductivity": 13}, "structure": {"cell": {"a": 5.169, "c": 13.962}, "sites": [["Mg", "4d", "1/3", "2/3", 0.0175], ["Mg", "4d", "1/3", "2/3", 0.3131], ["Sb", "4c", 0, 0, 0.1441], ["O", "6f", 0.2864, 0, 0.25], ["O", "12g", 0.0288, 0.3525, 0.9144]], "relaxed_in": "r²SCAN", "starting_structure": "a calculated one from the Alexandria database"}, "ground_state": {"method": "r²SCAN", "program": "dft", "energy_above_hull_meV_per_atom": 0, "magnetic_order": "none"}, "notes_on_the_results": {"notes": ["The conductivity would be 5% higher without four-phonon scattering, and unchanged in the relaxation-time approximation.", "Our own correction for the longest sound waves, which phono3py's mesh samples poorly, gives 18% of the conductivity.", "The grains' walls are taken to scatter every phonon. The conductivity in grains includes 0.67 W/(m K) of tunnelling, which was calculated again with the walls' scattering added to the modes' widths. The values by axis within one grain include tunnelling.", "Tunnelling isn't calculated again for the mean values without four-phonon scattering and with one isotope of each element, but is held at 0.67 W/(m K).", "By the fitted force constants, the lowest optical mode at Γ is 94 cm⁻¹, moving the atoms mostly perpendicular to c, with 57% of its kinetic energy on Sb, 27% on O (14% on O1 and 13% on O2) and 16% on Mg (15% on Mg2); and the lowest mode of the waves that double the cell, at A, is 49 cm⁻¹, moving the atoms mostly perpendicular to c, with 51% of its kinetic energy on Sb, 29% on O (20% on O2) and 20% on Mg. A mode can be low because its atoms are heavy, so these shares needn't show which atom is held most loosely.", "A separate calculation of its harmonic spectrum, by frozen waves, found no imaginary mode at its own wavevectors."]}, "run_times": {"this_property": ["Drawing of randomly displaced supercells: 4 s on 4 vCPUs (AMD EPYC).", "r²SCAN single point, 52 runs: from 9 s (90 atoms, 4 k-points) to 57 s (150 atoms, 2×2×2 k-mesh) on 16 vCPUs (AMD EPYC), summing to 15 min.", "r²SCAN DFPT permittivity and Born charges with their ground state (30 atoms, 36 k-points, further k-points of its own for the field's response): 43 s on 16 vCPUs (AMD EPYC).", "phono3py and FourPhonon, phonon Boltzmann transport with three-phonon scattering and randomly sampled four-phonon processes, after a fit of force constants to given forces (30 atoms, 147 three-phonon q-points): 4.1 min on 16 vCPUs (AMD EPYC).", "Together these used 5.4 vCPU-hours."]}}